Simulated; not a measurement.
{"formula": "CsCuS4", "space_group": "P2_12_12_1", "property": "lattice thermal conductivity", "of": {"temperature_K": 300}, "method": {"name": "the phonons' Boltzmann equation with three-phonon, four-phonon and isotope scattering, and wave-like tunnelling between branches, on forces from r²SCAN+rVV10", "program": "The DFT code, phono3py 4.13 and FourPhonon 1.3, with our own scripts for the force constants", "known_error": "In our test of r²SCAN near 300 K on 7 crystals with such strongly damped phonons, it was typically a factor of 1.4 from the measured value, and mostly too low."}, "notes": ["The conductivity is a mean over directions, for the perfect lattice as it is at 0 K, whether or not that survives to this temperature.", "The force constants were fitted to the forces in 70 randomly displaced supercells, with Born charges found by perturbation theory with r²SCAN.", "The strongest bonds set the cubic forces' share, which says little of a loosely held atom.", "The carriers' medians are weighted by the heat that each mode carries, and that of the free path needn't be the product of the other two. These medians follow whichever modes still carry the heat, so more scattering can raise them.", "The carriers' speed along a direction is only its part that way, and the figures that name no direction are of the mean.", "Branches are counted from the lowest at each wavevector.", "The phonons' mesh has 231 wavevectors, and a listed mode's share of the heat is that of all its equivalent wavevectors together. The modes nearest Γ also stand for the longer waves that the mesh misses, so their shares, and those of the lowest frequencies, depend on the mesh.", "Tunnelling between branches is in the conductivity, and is left out of the shares of the heat and of the medians.", "An element's sites are numbered in the order in which the structure lists them.", "Wavevectors q are in the reciprocal axes of the conventional cell.", "The remaining notes are on the crystal's structure and ground state.", "r²SCAN+rVV10 puts Cu's and Ag's filled d levels too high, so such a compound's gap is typically 0.6 to 1.1 eV too narrow, and can close."], "caution": "Some of these results are doubtful; see the notes after them.", "structure": {"cell": {"a": 5.208, "b": 8.713, "c": 13.472}, "sites": [["Cs", "4a", 0.1633, 0.0713, 0.3353], ["Cu", "4a", 0.0338, 0.1423, 0.0623], ["S", "4a", 0.0682, 0.568, 0.9239], ["S", "4a", 0.1212, 0.706, 0.5926], ["S", "4a", 0.1506, 0.3597, 0.8486], ["S", "4a", 0.1818, 0.9007, 0.0963]], "relaxed_in": "r²SCAN+rVV10", "starting_structure": "a measured one from the Crystallography Open Database"}, "values": {"conductivity_W_per_m_K": 0.78, "conductivity_by_axis_W_per_m_K": {"a": 1.3, "b": 0.54, "c": 0.48}, "isotopically_pure_conductivity_W_per_m_K": 0.79, "conductivity_in_100_nm_grains_W_per_m_K": 0.68, "conductivity_by_axis_within_one_100_nm_grain_W_per_m_K": {"a": 1.2, "b": 0.45, "c": 0.41}, "frequency_below_which_heat_is_carried_in_100_nm_grains_cm-1": {"50%": 36, "90%": 94}, "percent_of_heat_by_the_lowest_three_branches_in_100_nm_grains": 40, "lattice_thermal_diffusivity_mm2_per_s": 0.53, "isochoric_heat_capacity_MJ_per_m3_K": 1.48, "heat_carriers": {"median_free_path_nm": 8.8, "median_speed_km_per_s": 1.4, "median_lifetime_ps": 6.8, "percent_of_heat_capacity_that_carries_half_the_heat": 1.6}, "heat_carriers_along_the_best_direction": {"median_speed_km_per_s": 1.3, "median_lifetime_ps": 5.0, "percent_of_heat_capacity_that_carries_half_the_heat": 1.9}, "heat_carriers_along_the_worst_direction": {"median_speed_km_per_s": 0.99, "median_lifetime_ps": 11, "percent_of_heat_capacity_that_carries_half_the_heat": 0.37}, "frequency_below_which_heat_is_carried_cm-1": {"50%": 33, "90%": 87}, "percent_of_heat_by_frequency_cm-1": {"0 to 20": 21, "20 to 40": 37, "40 to 60": 17, "60 to 80": 7, "80 to 100": 11, "100 to 120": 2, "over 120": 5}, "percent_of_heat_by_branch": {"1": 19, "2": 16, "3": 9, "4": 10, "5": 6, "6": 2, "7 to 72": 37}, "modes_that_carry_the_most_heat": [{"branch": 4, "at": "q = (1/11, 0, 0)", "equivalent_wavevectors": 2, "frequency_cm-1": 27, "speed_km_per_s": 3.7, "lifetime_ps": 16, "percent_of_heat": 3.0}, {"branch": 3, "at": "q = (0, 1/7, 0)", "equivalent_wavevectors": 2, "frequency_cm-1": 16, "speed_km_per_s": 2.8, "lifetime_ps": 24, "percent_of_heat": 2.3}, {"branch": 4, "at": "q = (0, 0, 1/3)", "equivalent_wavevectors": 2, "frequency_cm-1": 24, "speed_km_per_s": 2.5, "lifetime_ps": 16, "percent_of_heat": 2.2}, {"branch": 2, "at": "q = (1/11, 1/7, 0)", "equivalent_wavevectors": 4, "frequency_cm-1": 17, "speed_km_per_s": 2.1, "lifetime_ps": 21, "percent_of_heat": 2.2}, {"branch": 1, "at": "q = (1/11, 1/7, 1/3)", "equivalent_wavevectors": 8, "frequency_cm-1": 19, "speed_km_per_s": 1.8, "lifetime_ps": 12, "percent_of_heat": 2.1}, {"branch": 1, "at": "q = (1/11, 0, 1/3)", "equivalent_wavevectors": 4, "frequency_cm-1": 15, "speed_km_per_s": 1.7, "lifetime_ps": 19, "percent_of_heat": 1.7}, {"branch": 4, "at": "q = (0, 1/7, 1/3)", "equivalent_wavevectors": 4, "frequency_cm-1": 26, "speed_km_per_s": 1.9, "lifetime_ps": 13, "percent_of_heat": 1.6}, {"branch": 2, "at": "q = (1/11, 1/7, 1/3)", "equivalent_wavevectors": 8, "frequency_cm-1": 23, "speed_km_per_s": 1.3, "lifetime_ps": 16, "percent_of_heat": 1.5}], "heat_capacity_weighted_anharmonic_linewidth_percent_of_frequency": 4.0, "cubic_forces_at_classical_thermal_displacements_percent_of_harmonic": 24, "four_phonon_percent_of_heat_carrying_phonons_scattering": 12, "tunnelling_percent_of_conductivity": 15}, "ground_state": {"method": "r²SCAN+rVV10", "program": "dft", "energy_above_hull_meV_per_atom": 5, "magnetic_order": "none"}, "notes_on_the_results": {"notes": ["The conductivity would be 13% higher without four-phonon scattering, and 1% lower in the relaxation-time approximation.", "Our own correction for the longest sound waves, which phono3py's mesh samples poorly, gives 10% of the conductivity.", "The grains' walls are taken to scatter every phonon. The conductivity in grains includes 0.12 W/(m K) of tunnelling, which was calculated again with the walls' scattering added to the modes' widths. The values by axis within one grain include tunnelling.", "Tunnelling isn't calculated again for the mean values without four-phonon scattering and with one isotope of each element, but is held at 0.12 W/(m K).", "By the fitted force constants, the lowest optical mode at Γ is 22 cm⁻¹, moving the atoms mostly along b, with 40% of its kinetic energy on Cs, 39% on S (11% on S1) and 21% on Cu; and the lowest mode of the waves that double the cell, at q = (0, 0, 1/2), is 14 cm⁻¹, moving the atoms mostly along b, with 42% of its kinetic energy on Cs, 39% on S (10% on S1) and 20% on Cu. Under 40 cm⁻¹ the fit can be off by tens of cm⁻¹, and can hide a weak instability. A mode can be low because its atoms are heavy, so these shares needn't show which atom is held most loosely.", "At 300 K its phonons are strongly damped. Heat then also shifts their frequencies, which is left out, and can change the value by a third or more.", "A separate calculation of its harmonic spectrum, by frozen waves, found no imaginary mode at its own wavevectors."]}, "run_times": {"this_property": ["Drawing of randomly displaced supercells: 2 s on 4 vCPUs (Intel Xeon).", "r²SCAN+rVV10 single point, 74 runs: from 10 s (96 atoms, 2 k-points) to 58 s (120 atoms, 2×2×2 k-mesh) on 16 vCPUs (AMD EPYC), summing to 26 min.", "r²SCAN DFPT permittivity and Born charges with their ground state (24 atoms, 30 k-points, further k-points of its own for the field's response): 71 s on 16 vCPUs (AMD EPYC).", "phono3py and FourPhonon, phonon Boltzmann transport with three-phonon scattering and randomly sampled four-phonon processes, after a fit of force constants to given forces (24 atoms, 231 three-phonon q-points): 6.0 min on 16 vCPUs (AMD EPYC).", "Together these used 9.0 vCPU-hours."]}}